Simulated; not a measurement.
{"formula": "NiS2", "space_group": "Pa-3", "property": "relaxed structure and ground state", "method": {"name": "vdW-DF3-opt2", "program": "VASP 6.6.1", "in_general": "The crystal is relaxed with density functional theory in VASP, a plane-wave PAW code, using vdW-DF3-opt2, a nonlocal van der Waals functional, with spin. DFT starts from a learned potential's guess (PET-MAD or PET-OMat) where that lies near the starting structure, and from the starting structure too where the guess goes far. A few collinear magnetic orders are tried wherever a moment survives, and the relaxation keeps the starting symmetry unless such an order lowers it. All this is at 0 K, for perfectly ordered crystals, without zero-point energy, spin–orbit coupling or a Hubbard U. VASP gives the energies, forces and stresses, and our own optimiser moves the atoms and the cell, with the stress corrected for the finite cutoff.", "caveats": ["This functional's exchange is a GGA's, which makes a magnetic insulator's gap far too narrow, or closes it. In our test rev-vdW-DF2 gave NiCl₂ 1.0 eV, where HSE06 gave 4.2.", "The ground state's runs didn't search the filling of the open d or f shell, so a state of lower energy, perhaps with a gap, may have been missed."]}, "notes": ["This functional's exchange is a GGA's, which makes a magnetic insulator's gap far too narrow, or closes it. In our test rev-vdW-DF2 gave NiCl₂ 1.0 eV, where HSE06 gave 4.2."], "structure": {"cell": {"a": 5.591}, "sites": [["Ni", "4a", 0, 0, 0], ["S", "8c", 0.3914, 0.3914, 0.3914]], "relaxed_in": "vdW-DF3-opt2", "starting_structure": "a measured one from the Crystallography Open Database", "before_relaxation": {"space_group": "Pa-3", "cell": {"a": 5.686}, "sites": [["Ni", "4a", 0, 0, 0], ["S", "8c", 0.3948, 0.3948, 0.3948]]}}, "values": {"volume_Å3_per_atom": 14.56, "density_g_per_cm3": 4.67, "formation_energy_eV_per_atom": -0.367, "band_gap_eV": 0.0, "magnetic_order": "antiferromagnetic", "net_spin_moment_μB_per_formula_unit": 0.0, "largest_atomic_spin_moment_μB": 0.47}, "measured": ["Measured at 295 K: a = 5.686 Å (Zeitschrift für Kristallographie 186, 213, 1989; COD 9008392). The relaxed volume is 4.9% smaller. In the measured cell, the relaxed fractional coordinates put every atom within 0.04 Å of its measured place."], "notes_on_the_results": {"notes": ["Relaxed NiS₂: space group Pa-3, 12 atoms in the primitive cell, 14.56 Å³ per atom, 4.67 g/cm³", "Neighbours: Ni has 6 S at 2.35 Å [NiS₆ octahedron, angles 86 to 94°]. S has 1 S at 2.10 Å and 3 Ni at 2.35 Å. The shortest Ni–Ni distance is 3.95 Å.", "Formation energy: −0.367 eV per atom, from ferromagnetic fcc Ni (space group Fm-3m) and orthorhombic S₈ (space group Fddd).", "Magnetism: undecided, since the lowest states are too close to rank with confidence. One is ferrimagnetic, and the results here are for another, which is antiferromagnetic, with no net moment. Spins are opposed in 2/3 of the Ni–Ni pairs at 3.95 Å and in none at 5.59 Å. The spins form alternating (100) layers, 2.8 Å apart. The moments within atomic spheres, whose radii are about 0.4 of each atom's shortest bond and so grow with it, are Ni ±0.47 μB. A first search missed these moments, which only some starts reach. DFT often gives such a metal moments that the real one lacks, so these may not be real.", "This is the lowest state found from nine collinear starts. On the structure relaxed from parallel spins, rougher runs with fewer k-points give the states these energies in meV per Ni, by the share of Ni–Ni pairs that are opposed: this order (2/3 at 3.95 Å), −1.2; parallel on Ni (0.3 μB on only 1/4 of the Ni), −0.1; parallel (0.1 μB on Ni), 0. With each relaxed and with the full k-points, this state lies 5.1 meV per Ni below the state that is the list's zero.", "This order strains the crystal by up to 0.7%, which is averaged out in the structure above. Before that averaging, Ni has 6 S (4 at 2.34 and 2 at 2.37 Å).", "Band gap (vdW-DF3-opt2): none, so it is a metal. The density of states at the Fermi level, averaged over about 0.1 eV, is 0.56 per eV per atom."]}, "run_times": {"this_calculation": ["VASP, vdW-DF3-opt2 single point, 16 runs (12 atoms): from 40 s (128 k-points, light settings) to 3.5 min (128 k-points, spin-polarised, light settings) on 16 vCPUs, summing to 34 min.", "VASP, vdW-DF3-opt2 single point, 4 runs (24 atoms, spin-polarised, light settings): from 4.2 min to 6.8 min (both of those: 64 k-points) on 32 vCPUs (AMD EPYC), summing to 21 min.", "The learned potential PET-OMat, finite-difference Hessian to precondition DFT's relaxation, 3 runs (12 atoms): 8 to 11 s each on 4 vCPUs (Intel Xeon), summing to 30 s.", "VASP, vdW-DF3-opt2 relaxation, 3 runs (12 atoms, spin-polarised): from 4.6 min (108 k-points, 4 steps) to 14 min (250 k-points, 3 steps) on 16 vCPUs, summing to 24 min.", "VASP, vdW-DF3-opt2 single point with band energies (12 atoms, 250 k-points, bands at 211 k-points, spin-polarised): 7.4 min on 16 vCPUs (AMD EPYC).", "Together these used 29 vCPU-hours."]}}